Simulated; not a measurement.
{"material": "amorphous Ta₅₂Zn₁₉Ti₁₇Ge₁₂ oxide", "nominal_atomic_percent": {"Ge": 3.91, "O": 67.43, "Ta": 16.94, "Ti": 5.54, "Zn": 6.19}, "how_its_cells_were_made": "The learned potential PET-MAD-S 1.6 cooled 6 melts of about 100 atoms (starting temperature 3600 to 4300 K) at 80 to 95 K/ps, with its pressure corrected to DFT's, to 45% of their starting temperature, and then to 300 K in a few ps. VASP, in r²SCAN+rVV10 without spin, then relaxed each glass's atoms and volume at 0 K. Springs kept the hot anions from pairing. So fast a quench leaves more disorder than a real glass has, and the composition may really crystallise or unmix.", "cells": 6, "density": {"method": "The volume that VASP's r²SCAN+rVV10 gave after the learned potential's quench.", "known_error": "It was 4% from the measured density (root mean square) in 45 oxide glasses and dense films.", "g_per_cm3": 6.55}, "thermal_conductivity": {"method": "Calculated by the harmonic theory of Allen and Feldman, in r²SCAN+rVV10 without spin, by our plane-wave PAW DFT code. That relaxed each cell's atoms again at its volume, to 0.003 eV/Å, and found its force constants by perturbation theory, at 500 eV and Γ. They were interpolated to 4×4×4 wavevectors, with the long-ranged forces of the Born charges. A mode's diffusivity sums its couplings to the others by the heat flux, and we gave that sum's delta function a Gaussian's standard deviation of 1 to 1.1 meV, which is four spacings of the lower half of the modes. The modes have Bose–Einstein statistics, and the structure is frozen at every temperature. Anharmonicity, the long free paths of sound waves, any electrons' heat and a film's interfaces are left out.", "known_error": "It usually reads low, and it failed its check on films. For about 55 bulk oxide glasses at room temperature, it gave a median 0.8 of the measured value, and 0.65 to 1.1 for eight in ten. About a quarter of those were measured as diffusivities, which we multiplied by our own heat capacities. For 19 oxide and nitride films the median was 0.8 too, but that range was 0.5 to 1.6, and it predicted the changes between one laboratory's films no better than assuming none. In–Zn and In–Ga–Zn oxides read 0.45 to 0.75, and no oxide of Hf or Zr could be checked. Other temperatures are nearly unchecked, and the cold values can be much lower still, as Si₃N₄'s was at 100 K.", "numerical_tests": "In tests on three to fourteen oxide cells each, other k-points, a higher cutoff or HSE06 moved the value at 300 K by under 2%. Twice the atoms moved Al₂O₃'s by 2%, and SiO₂'s by −1 ± 8%. VASP's force constants, with our own sum, agreed within 3% in two cells.", "cautions": ["Some of these results are doubtful; see the notes after them."], "at_300_k_w_per_m_k": 0.737, "its_standard_error_over_the_cells": 0.01, "by_cell_at_300_k_w_per_m_k": {"1": 0.765, "2": 0.703, "3": 0.711, "4": 0.719, "5": 0.743, "6": 0.78}, "thermal_diffusivity_at_300_k_mm2_per_s": 0.311, "by_temperature_w_per_m_k": {"100 K": 0.377, "150 K": 0.513, "200 K": 0.612, "250 K": 0.684, "300 K": 0.737, "400 K": 0.807, "500 K": 0.847, "600 K": 0.872}, "notes_on_the_results": {"cautions": ["In cells 1, 2, 4 and 5, some interpolated modes away from Γ are imaginary, and are left out."]}}, "minimum_thermal_conductivity": {"method": "Cahill and Pohl's formula, for comparison, with the speeds of sound from Voigt's averages of VASP's r²SCAN+rVV10 elastic constants. For those a learned potential proposed how the ions follow a strain.", "known_error": "For about 75 oxides and nitrides, the value at 300 K was a median 1.0 times the measured one, and 0.7 to 1.6 for eight in ten. Such cells' Young's moduli average about a fifth under the measured ones, so the speeds are probably a tenth low.", "longitudinal_and_transverse_speeds_km_per_s": [4.49, 2.45], "at_300_k_w_per_m_k": 0.87, "at_high_temperature_w_per_m_k": 0.95}, "thermodynamics": {"method": "Our harmonic sums over the same r²SCAN+rVV10 modes of our DFT code, at constant volume.", "known_error": "They weren't checked against measurements. They leave out anharmonicity, expansion, the glass transition and the configurational entropy.", "heat_capacity_j_per_g_k": {"100 K": 0.155, "150 K": 0.228, "200 K": 0.285, "250 K": 0.329, "300 K": 0.361, "400 K": 0.405, "500 K": 0.43, "600 K": 0.446}, "vibrational_entropy_at_300_k_j_per_k_and_mole_of_atoms": 20.0, "zero_point_energy_mev_per_atom": 71.5}, "vibrations": {"method": "Our sums over the same harmonic r²SCAN+rVV10 modes and Allen–Feldman diffusivities of our DFT code, with the cells pooled. A participation ratio is 1 where all atoms share a mode's energy equally.", "known_error": "They weren't checked against measurements. In four cells of various glasses, VASP's wavenumbers agreed within about 5 cm⁻¹ (root mean square). So small a cell describes the lowest band poorly, and overstates a localised mode's participation ratio.", "columns": ["per cent of the modes", "their mean diffusivity in mm²/s", "per cent of the conductivity at 300 K", "their mean participation ratio at Γ", "per cent of the infrared intensity at Γ, by the Born charges of every cell"], "by_wavenumber_per_cm": {"0 to 100": [10.3, 0.502, 22.3, 0.24, 0.8], "100 to 200": [17.7, 0.334, 24.7, 0.35, 4.5], "200 to 300": [16.8, 0.305, 19.9, 0.41, 13.6], "300 to 400": [14.0, 0.269, 13.1, 0.37, 13.7], "400 to 500": [11.7, 0.209, 7.3, 0.28, 14.8], "500 to 600": [8.3, 0.2, 4.2, 0.19, 17.1], "600 to 700": [7.4, 0.26, 4.0, 0.21, 16.8], "700 to 800": [5.6, 0.284, 2.6, 0.19, 11.8], "800 to 900": [4.2, 0.271, 1.4, 0.19, 3.8], "900 to 1000": [3.6, 0.15, 0.5, 0.11, 2.8], "1000 to 1100": [0.3, 0.034, 0.0, 0.04, 0.3]}}, "dielectric_response": {"method": "Perturbation theory in r²SCAN+rVV10 by our DFT code, on a shifted 2×2×2 mesh, with the ions' part from the harmonic modes at Γ. One soft mode can dominate that part in a cell, so these are medians over every cell.", "known_error": "These weren't themselves checked against measurements. In 356 oxide cells both constants were a median 2% above those of a method in VASP, whose static constant erred by about 25% against measured oxides. That one was 1.6 to 1.8 times too high for five of nine films with much La or Zr, and only 0.4 to 0.6 of the four highest measured constants, those of Nb₂O₅, SrTa₂O₆, LaLuO₃ and a bismuth borate.", "electronic_dielectric_constant": 4.29, "static_dielectric_constant": 18.8, "mean_born_charges_e": {"Ge": 4.0, "O": -2.39, "Ta": 6.17, "Ti": 4.81, "Zn": 2.37}}, "run_times": ["r²SCAN+rVV10 relaxation, perturbation theory with a field and Allen–Feldman sums in our DFT code, 6 runs (98 to 104 atoms): 527 to 717 s each on 16 vCPUs (AMD EPYC)."]}